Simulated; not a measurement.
{"material": "amorphous Nb₄₃Ti₄₀La₁₇ oxide", "family": "optical oxide films and glasses", "design": {"base": "Nb", "second": "La", "second_percent": 17, "third": "Ti", "third_percent": 40, "fourth": null, "fourth_percent": 0}, "nominal_atomic_percent": {"La": 5.43, "Nb": 13.74, "O": 68.05, "Ti": 12.78}, "method": "One cell of this glass, which learned potentials quenched from the melt and DFT then relaxed. One cell's values scatter about the glass's. Springs kept the hot anions from pairing. So fast a quench leaves more disorder than a real glass has, and the composition may really crystallise or unmix. VASP then calculated the cells in r²SCAN+rVV10 at one k-point, without spin. A cell counts as relaxed if no force is over 0.15 eV/Å. A learned potential proposes how the ions follow a strain or a field, and directions in which it slides are pinned. That can leave one cell's modulus a fifth too high. The moduli are Voigt's averages, an upper bound. Neighbours are counted within 1.32 times the cation's usual distance to its three nearest anions, and their means are over the cations. The mean bond length averages each kind of bond's median. The formation energy is from the elements' crystals and molecules, whose runs had their own cutoff and k-meshes, with no correction. The electrons' responses are plain r²SCAN's. The spectrum is of independent electrons on a finer mesh, with the empty bands raised by HSE06's shift. Tauc's line is fitted where α is 30,000 to 200,000 per cm, and no gap is given where it ends well below the cells' lowest transitions. The index is at 633 nm, from ε∞ in a finite field, with that spectrum's dispersion.", "check_against_measurements": {"summary": "Against measurements on dense films and bulk glasses of oxides and oxynitrides, this method's mean error, and its root-mean-square error in a change, were: density 1% low and 5% (45 cases); Young's modulus 18% low and 21% (29 cases); index 1% high and 3% (34 cases); dielectric constant κ 3% low and 37% (76 cases); Tauc gap 13% low and 23% (31 cases, and 1 with no value). Over amorphous materials of all sorts, they were 1% high and 2% for 50 bond lengths, and 1% high and 13% for 53 coordination numbers. No formation energy or thermal conductivity was compared.", "properties": {"density": {"bar": "met", "least_change_taken_as_resolved": "12%"}, "Young's modulus": {"bar": "missed, with an error in a change of 21% (23% among films), against a bar of 11% and 64% for predicting no change", "least_change_taken_as_resolved": "26%"}, "refractive index": {"bar": "missed, with an error in a change of 4.1% among films, against a bar of 3.5% and 19% for predicting no change", "least_change_taken_as_resolved": "7%"}, "dielectric constant κ": {"bar": "missed, with an error in a change of 37% (45% among films), against a bar of 15% and 90% for predicting no change", "least_change_taken_as_resolved": "57%"}, "Tauc gap": {"bar": "missed, with an error in a change of 23%, against a bar of 9% and 39% for predicting no change", "least_change_taken_as_resolved": "26%"}, "mean bond length": {"bar": "missed, with an error in a change of 2.7% among films, against a bar of 2% and 22% for predicting no change", "least_change_taken_as_resolved": "4%"}, "mean coordination number": {"bar": "missed, with an error in a change of 13% (15% among films), against a bar of 10% and 69% for predicting no change", "least_change_taken_as_resolved": "17%"}}}, "atoms_in_the_cell": {"La": 6, "Nb": 14, "O": 68, "Ti": 12}, "density_g_per_cm3": 4.846, "youngs_modulus_gpa": 90.566, "mean_coordination": 6.094, "mean_bond_length_angstrom": 2.085, "formation_energy_ev_per_atom": -3.206, "static_dielectric_constant": 27.05, "refractive_index": 2.236, "tauc_gap_ev": 4.203, "bulk_modulus_gpa": 90.852, "shear_modulus_gpa": 33.949, "electronic_dielectric_constant": 4.758, "hse06_gap_between_levels_at_gamma_ev": 4.373, "failures": [], "structure_from_the_learned_potential": {"cubic_cell_side_angstrom": 10.915, "positions_angstrom": {"La": [[8.121, 10.634, 0.152], [10.801, 1.485, 6.213], [6.833, 1.085, 4.543], [3.954, 8.937, 7.023], [4.975, 4.044, 9.716], [1.805, 4.151, 1.507]], "Nb": [[3.729, 2.853, 6.15], [0.367, 8.332, 7.133], [7.775, 9.906, 7.099], [9.19, 6.566, 0.487], [5.016, 9.806, 2.052], [9.563, 3.12, 9.565], [8.751, 7.373, 5.471], [9.677, 3.902, 4.021], [1.713, 6.546, 9.999], [10.9, 0.928, 2.341], [6.863, 4.146, 6.494], [7.604, 2.987, 1.23], [1.105, 10.394, 9.944], [4.458, 5.588, 4.648]], "O": [[3.172, 10.535, 10.462], [5.323, 8.225, 0.795], [2.263, 6.827, 1.092], [6.168, 9.973, 3.398], [5.73, 2.244, 6.698], [7.984, 7.746, 3.551], [1.716, 8.024, 5.835], [10.246, 10.662, 9.932], [0.96, 6.622, 8.221], [3.412, 8.655, 2.341], [3.073, 2.495, 10.83], [1.484, 9.225, 8.405], [3.511, 2.95, 8.073], [6.171, 6.123, 9.264], [6.271, 4.871, 4.507], [7.4, 1.436, 2.158], [0.109, 4.462, 2.999], [3.019, 10.163, 4.654], [9.385, 8.708, 7.353], [9.887, 2.011, 3.949], [3.021, 4.3, 5.211], [8.617, 0.17, 5.985], [2.43, 4.841, 9.968], [7.963, 3.075, 5.455], [10.527, 4.001, 5.738], [6.079, 10.508, 6.393], [5.627, 8.74, 8.709], [0.37, 3.122, 10.264], [5.504, 6.718, 3.136], [8.715, 7.116, 9.604], [4.254, 7.119, 5.518], [1.79, 2.056, 2.663], [9.682, 4.755, 8.387], [0.859, 0.299, 4.055], [1.038, 8.476, 10.7], [0.742, 8.704, 2.956], [7.233, 8.266, 6.095], [3.984, 0.214, 7.679], [1.147, 3.674, 7.736], [8.208, 2.079, 10.507], [1.459, 1.077, 8.848], [7.325, 10.856, 8.661], [8.144, 4.112, 2.712], [9.58, 10.452, 2.371], [4.411, 1.901, 4.479], [4.597, 5.814, 0.372], [0.494, 10.112, 6.274], [10.068, 2.192, 1.384], [8.804, 8.487, 0.918], [4.993, 4.629, 6.551], [5.292, 1.571, 9.668], [10.117, 6.855, 2.157], [3.415, 7.409, 9.338], [9.6, 2.041, 8.148], [8.497, 4.658, 10.595], [2.241, 1.792, 5.677], [5.767, 10.769, 0.607], [7.76, 5.836, 6.916], [10.396, 6.628, 6.31], [9.958, 8.62, 4.702], [7.522, 6.182, 1.38], [0.064, 5.899, 10.805], [8.716, 5.679, 4.499], [5.895, 3.393, 0.883], [1.119, 10.636, 1.112], [3.874, 0.468, 2.168], [7.154, 3.84, 8.372], [3.424, 5.398, 2.946]], "Ti": [[1.761, 8.702, 1.499], [4.152, 6.738, 1.766], [5.567, 0.825, 7.968], [5.154, 7.571, 9.93], [2.826, 1.042, 3.878], [4.157, 0.94, 0.124], [9.563, 8.494, 2.734], [7.891, 5.688, 8.825], [1.956, 2.771, 9.187], [0.093, 5.032, 7.214], [1.309, 9.501, 4.673], [7.262, 6.002, 3.145]]}}, "structure_relaxed_by_dft": {"cubic_cell_side_angstrom": 10.916, "positions_angstrom": {"La": [[8.159, 10.669, 0.202], [10.807, 1.492, 6.229], [6.867, 1.041, 4.537], [3.932, 8.965, 7.007], [4.962, 4.065, 9.693], [1.861, 4.152, 1.528]], "Nb": [[3.758, 2.843, 6.163], [0.356, 8.33, 7.137], [7.753, 9.893, 7.122], [9.19, 6.558, 0.491], [5.019, 9.805, 2.036], [9.564, 3.127, 9.58], [8.748, 7.375, 5.479], [9.677, 3.91, 4.017], [1.713, 6.551, 10.003], [10.911, 0.945, 2.346], [6.878, 4.133, 6.475], [7.584, 3.012, 1.218], [1.119, 10.405, 9.932], [4.459, 5.588, 4.663]], "O": [[3.178, 10.54, 10.482], [5.301, 8.231, 0.766], [2.285, 6.832, 1.083], [6.198, 9.963, 3.362], [5.76, 2.259, 6.721], [7.993, 7.76, 3.564], [1.705, 8.02, 5.836], [10.251, 10.639, 9.925], [0.965, 6.615, 8.218], [3.424, 8.647, 2.351], [3.066, 2.496, 10.84], [1.487, 9.227, 8.405], [3.499, 2.952, 8.075], [6.172, 6.141, 9.248], [6.286, 4.89, 4.535], [7.412, 1.459, 2.161], [0.11, 4.447, 2.983], [2.999, 10.158, 4.673], [9.364, 8.685, 7.334], [9.907, 2.014, 3.943], [3.032, 4.287, 5.209], [8.617, 0.15, 6.01], [2.434, 4.834, 9.955], [7.961, 3.06, 5.429], [10.501, 4.008, 5.746], [6.073, 10.511, 6.397], [5.632, 8.755, 8.679], [0.375, 3.13, 10.29], [5.506, 6.716, 3.144], [8.735, 7.107, 9.603], [4.237, 7.111, 5.538], [1.772, 2.036, 2.667], [9.688, 4.764, 8.407], [0.852, 0.281, 4.066], [1.061, 8.477, 10.695], [0.749, 8.7, 2.94], [7.218, 8.267, 6.081], [3.986, 0.264, 7.65], [1.131, 3.667, 7.737], [8.162, 2.108, 10.485], [1.455, 1.084, 8.845], [7.326, 10.849, 8.688], [8.135, 4.129, 2.711], [9.6, 10.447, 2.406], [4.429, 1.871, 4.505], [4.598, 5.804, 0.372], [0.473, 10.104, 6.283], [10.009, 2.137, 1.35], [8.819, 8.489, 0.929], [4.995, 4.61, 6.554], [5.281, 1.587, 9.665], [10.117, 6.839, 2.159], [3.419, 7.41, 9.314], [9.588, 2.061, 8.151], [8.52, 4.653, 10.642], [2.238, 1.797, 5.664], [5.775, 10.779, 0.597], [7.77, 5.848, 6.908], [10.402, 6.629, 6.31], [9.994, 8.604, 4.701], [7.503, 6.209, 1.377], [0.074, 5.913, 10.797], [8.726, 5.681, 4.503], [5.861, 3.38, 0.884], [1.107, 10.639, 1.104], [3.877, 0.461, 2.182], [7.176, 3.871, 8.375], [3.434, 5.395, 2.949]], "Ti": [[1.776, 8.717, 1.49], [4.16, 6.743, 1.764], [5.582, 0.833, 7.983], [5.151, 7.584, 9.901], [2.818, 1.016, 3.925], [4.162, 0.957, 0.136], [9.574, 8.492, 2.736], [7.892, 5.703, 8.796], [1.94, 2.788, 9.199], [0.092, 5.042, 7.215], [1.265, 9.479, 4.669], [7.269, 6.015, 3.146]]}}, "run_times": ["melt and quench on the learned potential PET-MAD-S 1.6 (with VASP's single points, to correct its pressure), 6 runs (97 to 104 atoms): 6,178 to 9,498 s each on 4 vCPUs (AMD EPYC).", "r²SCAN+rVV10 relaxation in VASP, 6 runs (97 to 104 atoms): 506 to 2,492 s each on 16 vCPUs (AMD EPYC, Intel Xeon).", "r²SCAN response to a field in VASP, 4 runs (97 to 103 atoms): 3,364 to 4,449 s each on 16 vCPUs (AMD EPYC, Intel Xeon).", "r²SCAN response to a field in VASP (again, by damped steps, as the Born charges had missed their sum rule) (103 atoms): 4,539 s on 16 vCPUs (AMD EPYC).", "r²SCAN+rVV10 force constants in VASP, 4 runs (97 to 103 atoms): 1,006 to 1,416 s each on 16 vCPUs (AMD EPYC).", "r²SCAN+rVV10 elastic constants in VASP, 5 runs (97 to 103 atoms): 1,824 to 2,869 s each on 16 vCPUs (AMD EPYC, Intel Xeon).", "HSE06 levels in VASP, 4 runs (97 to 103 atoms): 275 to 580 s each on 16 vCPUs (AMD EPYC, Intel Xeon).", "r²SCAN optical spectrum in VASP, 4 runs (97 to 103 atoms): 983 to 1,464 s each on 16 vCPUs (AMD EPYC).", "r²SCAN+rVV10 elastic constants in VASP, with no result: 4,559 s on 16 vCPUs (AMD EPYC)."]}